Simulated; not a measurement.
{"formula": "LaTi2Ga4", "space_group": "I4/mmm", "property": "magnetic ordering temperature, exchange couplings and magnons", "method": {"name": "r²SCAN linear response, with a classical Monte Carlo", "program": "The DFT code and UppASD 6.0.2"}, "notes": ["The spins are turned slightly, with all the electrons free to relax, and the energy is mapped on E = −Σ J e·e over pairs of unit vectors, so a positive J favours parallel spins.", "The Curie–Weiss temperature is much rougher than an ordering temperature, and can have the wrong sign where couplings compete.", "A coupling's neighbours are the number of such pairs that an atom of its first site has, on average.", "The remaining notes are on the crystal's structure and ground state.", "r²SCAN can give a metal moments that are too large, or that the real one lacks, and can choose the wrong order."], "caution": "Some of these results are doubtful; see the notes after them.", "structure": {"cell": {"a": 6.842, "c": 5.628}, "sites": [["La", "2a", 0, 0, 0], ["Ti", "4d", 0, 0.5, 0.25], ["Ga", "8h", 0.309, 0.309, 0]], "relaxed_in": "r²SCAN", "starting_structure": "a calculated one from the Alexandria database"}, "values": {"neel_temperature_K": 184, "mean_field_temperature_K": 358, "curie_weiss_temperature_K": 244, "model_keeps_the_order": true, "magnon_bandwidth_meV": 273, "fastest_magnon_speed_km_per_s": 30, "slowest_magnon_speed_km_per_s": 13, "mean_spins_with_what_they_induce_μB": {"Ti": 1.26}, "chief_couplings": [{"pair": "Ti–Ti", "distance_Å": 2.81, "neighbours": 2, "spins": "parallel", "J_meV": 35.1}, {"pair": "Ti–Ti", "distance_Å": 4.84, "neighbours": 4, "spins": "opposed", "J_meV": 2.6}, {"pair": "Ti–Ti", "distance_Å": 5.6, "neighbours": 8, "spins": "opposed", "J_meV": -3.3}, {"pair": "Ti–Ti", "distance_Å": 5.63, "neighbours": 2, "spins": "parallel", "J_meV": 4.7}, {"pair": "Ti–Ti", "distance_Å": 6.84, "neighbours": 4, "spins": "parallel", "J_meV": 2.3}, {"pair": "Ti–Ti", "distance_Å": 7.4, "neighbours": 4, "spins": "parallel", "J_meV": -3.5}, {"pair": "Ti–Ti", "distance_Å": 7.4, "neighbours": 4, "spins": "parallel", "J_meV": -0.8}]}, "ground_state": {"method": "r²SCAN", "program": "dft", "energy_above_hull_meV_per_atom": 102, "magnetic_order": "antiferromagnetic"}, "notes_on_the_results": {"notes": ["In this calculation it is a metal.", "All of one atom's couplings add up to: Ti +92.7 meV. In such a sum each counts as positive where it favours this order. The model fades them out between 12 and 24 Å, and each sum is of the faded ones, though the chief couplings are given whole. In the model, parallel spins lie 15 meV per spin above this order, with the structure held.", "In the model this order is stable against every small turn, so no spiral, canting or other order lies lower.", "Couplings that oppose this order cancel 36% of those that favour it. The Monte Carlo's figure is sensitive to errors in that share.", "The magnons are from linear spin-wave theory without anisotropy. The higher magnons would be broadened by the electrons' spin flips.", "The response is on a k-mesh of 432 points, with a smearing of 0.1 eV.", "A metal's distant couplings converge slowly. In our test on 142 metals of up to 16 atoms, by the force theorem, a k-mesh 1.5 times as fine, with the couplings faded out by 36 Å, changed the mean-field temperature by a median 1%. It changed those stiffnesses and magnon speeds that we would give as values by a median 3%, and one in ten by over 14%, and it reversed the order's stability against small turns in 9 of the metals."]}, "run_times": {"this_property": ["r²SCAN single point (14 atoms, 54 k-points, spin-polarised, light settings): 10 s on 4 vCPUs (Intel Xeon).", "r²SCAN single point with exchange couplings (14 atoms, 432 k-points, spin-polarised): 4.3 min on 16 vCPUs (Intel Xeon).", "UppASD, classical Heisenberg Monte Carlo temperature scan with the model's ground state and spin waves (4 spins and 1,688 couplings per cell, supercells of some thousands of spins): 8.5 min on 2 vCPUs (AMD EPYC).", "Together these used 87 vCPU-minutes."]}}